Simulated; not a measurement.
{"material": "P4/mmm MnIr(112) on C2/m Ni₃Sn₄(100)", "family": "joints between two conductors", "design": {"substrate": "Ni3Sn4", "film": "MnIr", "fit": 1}, "method": "One abrupt interface between two stoichiometric slabs in vacuum, at 0 K, with the film strained to the substrate. Indices are on the axes of each space group's standard setting. Each crystal was relaxed beforehand in r²SCAN+rVV10 in VASP. The learned potential PET-MAD ranked its faces and endings, and with D3 chose the arrangement, and but for magnetic metals and some other magnets set the film's thinning and inner displacements and each slab's far face, which DFT holds as they are. r²SCAN+rVV10 in our DFT code (PAW, 480 eV, dipole correction) relaxed up to 6 Å on each side of the interface, and the same atoms of each slab alone, for up to three pairs of endings. The values are those of the pair with the highest work of separation less the cost of its two cuts, which is the potential's less what the bare slabs gain in DFT.", "check_against_measurements": {"summary": "The works were compared with published values for 30 pairs. The 6 pairs of solid elements, whose values rest on estimated surface energies, were 0.27 J/m² off (root mean square), but the 24 of a metal on a carbide, nitride or boride, mostly measured as liquid drops and then raised by 28% (the median by which the solid metals' calculated surface energies exceed their liquids' measured surface tensions), were 1.3 J/m² too high on average, and their differences hardly beat predicting none (1.15 against 1.26 J/m²). The work functions of 41 faces, nearly all of elements, were 0.31 eV off, and 0.11 eV too low on average. Works between other compounds, and the distance, are unchecked. About a fifth of the library was added after this comparison: most of its magnets, ordered alloys and semimetals, every crystal of over 24 atoms, and those with Pr, Nd or a noble gas.", "properties": {"work of separation": {"bar": "missed, with an error in a change of 1.18 J/m², against a bar of 0.45 and 1.44 for predicting no change", "least_change_taken_as_resolved": "1.45 J/m²"}, "contact potential": {"bar": "missed, with an error in a change of 0.41 eV, against a bar of 0.30 and 0.82 for predicting no change", "least_change_taken_as_resolved": "0.45 eV"}}}, "warnings": ["r²SCAN often makes a magnetic metal's moments too large, as it may MnIr's.", "Nothing tests whether the two crystals would react, or whether this interface could be grown. Other faces, endings or oxygen contents can give very different values."], "substrate": {"formula": "Ni3Sn4", "space_group": "C2/m", "lattice_lengths_A": [12.135, 4.041, 5.201], "face": "(100)", "cells_in_the_ending": 1, "outer_planes_before_relaxing": "Sn, Ni at 0.5 Å, Ni at 1.3 Å, Sn at 1.8 Å", "bare_work_function_eV": 4.37}, "film": {"formula": "MnIr", "space_group": "P4/mmm", "lattice_lengths_A": [2.728, 2.728, 3.598], "face": "(112)", "cells_in_the_ending": 1, "outer_planes_before_relaxing": "MnIr, MnIr at 1.3 Å, MnIr at 2.6 Å", "note": "The lattice lengths are the unstrained crystal's, and the bare levels the strained film's.", "bare_work_function_eV": 4.36}, "fit": "1 cell of MnIr(112) on 1 of Ni₃Sn₄(100), with [1-10] along [010], in 21.0 Å² and 32 atoms; the film is strained by +4.7% and −1.4% in the plane and −1.8% along its normal", "values": {"work_of_separation_J_per_m2": 3.83, "shortest_distance_across_A": 2.69, "contact_potential_eV": -0.01}, "standard_errors": {}, "definitions": {"work_of_separation_J_per_m2": "The energy to part the interface into two relaxed slabs, with the film still strained.", "shortest_distance_across_A": "The shortest distance between an atom of the substrate and one of the film.", "contact_potential_eV": "The film's work function less the substrate's, on the bare faces that join."}, "search": ["the learned potential PET-MAD, with D3's dispersion, relaxed 48 placings of 3 pairs of endings, and has a work of separation of 4.16 J/m² for this one", "Ni₃Sn₄ ends, before relaxing and in one cell of its face, in Sn, Ni at 0.5 Å, Ni at 1.3 Å, Sn at 1.8 Å", "MnIr ends, before relaxing and in one cell of its face, in MnIr, MnIr at 1.3 Å, MnIr at 2.6 Å", "MnIr's (112) is (101) on the fcc-like axes that are often used for it", "the potential has no spin, and was given V in place of Mn", "in the search, magnetic MnIr kept its bulk's structure throughout"], "other_endings": ["in the same DFT with Ni₃Sn₄ ending in Sn, Ni at 0.8 Å, Sn at 1.7 Å, Sn at 2.9 Å, which ranks 0.49 J/m² behind: contact potential −0.05 eV and work of separation 3.34 J/m² (its joined cell's furthest atom, of Mn, moved 0.21 Å)", "in the same DFT with Ni₃Sn₄ ending in Ni, Sn at 0.8 Å, Sn at 2.0 Å, Ni at 2.5 Å, which ranks 0.53 J/m² behind: contact potential +0.16 eV and work of separation 3.41 J/m² (its joined cell's furthest atom, of Mn, moved 0.19 Å)"], "bonding": "shortest distance across 2.69 Å (Ir–Ni, the film's atom first); contacts within 1.17 times their covalent radii and 0.7 Å of both atoms' shortest: Ir–Ni 14.3 per nm² at 2.69–2.86 Å, Ir–Sn 14.3 per nm² at 2.70 Å, Mn–Ni 14.3 per nm² at 2.73 Å, Mn–Sn 14.3 per nm² at 2.87–3.02 Å", "magnetism": ["bulk MnIr is antiferromagnetic, with 3.4 µB on Mn, which came lowest from 6 collinear starts in VASP's r²SCAN before it was relaxed, by 252 meV for each magnetic atom; longer and non-collinear orders weren't tried, and the real crystal's may differ", "in our DFT code's spheres, which differ from VASP's, its magnetic atoms nearest the interface have 3.7 µB on Mn, against 3.9 µB on Mn at the bare face; inside the slab they have 3.4 µB on Mn", "MnIr's cells are counted as magnetic ones, and its slab's moments needn't cancel", "with spins started as in the bulk, the joined cell has 3.8 µB, and its parts 3.6"], "moments_of_the_structures_atoms_bohr_magnetons": [-0.0, -0.02, 0.0, -0.0, -0.01, -0.0, 0.0, 0.0, -0.0, 0.0, -0.01, -0.09, 0.06, -0.02, 3.95, -0.01, -3.64, -0.0, 3.42, 0.01, -3.43, -0.07, 3.38, 0.06, -3.41, -0.04, 3.44, 0.05, -3.53, -0.0, 3.66, 0.07], "structure": {"cell_A": [[4.041, 0.0, 0.0], [0.0, 5.201, 0.0], [0.0, 0.0, 35.84]], "symbols": "Sn Ni Sn Sn Ni Ni Sn Sn Ni Sn Sn Ni Ni Sn Mn Ir Mn Ir Mn Ir Mn Ir Mn Ir Mn Ir Mn Ir Mn Ir Mn Ir", "substrate_atoms": 14, "positions_from_the_learned_potential_A": [[2.02, 3.26, 6.89], [4.04, 2.05, 7.81], [2.02, 0.59, 8.47], [4.04, 3.6, 9.69], [4.04, 0.98, 10.23], [2.02, 4.71, 11.0], [2.02, 2.1, 11.52], [4.04, 4.98, 12.68], [2.02, 3.62, 13.55], [4.04, 2.19, 14.27], [2.02, 5.11, 15.63], [2.02, 2.41, 15.89], [0.01, 0.67, 17.25], [4.04, 3.28, 17.19], [2.02, 0.15, 28.95], [2.02, 2.75, 28.95], [0.0, 3.96, 27.66], [0.0, 1.35, 27.66], [2.02, 2.56, 26.36], [2.02, 5.16, 26.36], [0.0, 1.17, 25.07], [0.0, 3.77, 25.07], [2.02, 4.98, 23.78], [2.02, 2.38, 23.78], [0.0, 3.59, 22.49], [0.0, 0.99, 22.49], [2.02, 2.2, 21.2], [2.02, 4.8, 21.2], [0.0, 0.81, 19.9], [0.0, 3.41, 19.9], [2.02, 4.62, 18.61], [2.02, 2.02, 18.61]], "relaxed_positions_A": [[2.02, 3.26, 6.89], [4.04, 2.05, 7.81], [2.02, 0.59, 8.47], [4.04, 3.6, 9.69], [4.04, 0.98, 10.23], [2.02, 4.71, 11.0], [2.02, 2.1, 11.52], [4.04, 5.0, 12.68], [2.02, 3.62, 13.56], [4.04, 2.19, 14.31], [2.02, 5.17, 15.62], [2.02, 2.49, 15.93], [-0.0, 0.91, 17.16], [4.04, 3.49, 17.27], [2.02, 0.6, 28.99], [2.02, 3.2, 28.99], [-0.0, 4.41, 27.69], [-0.0, 1.81, 27.69], [2.02, 3.01, 26.4], [2.02, 5.62, 26.4], [-0.0, 1.62, 25.11], [-0.0, 4.22, 25.11], [2.02, 5.43, 23.82], [2.02, 2.83, 23.82], [-0.0, 4.03, 22.52], [-0.0, 1.42, 22.51], [2.02, 2.61, 21.21], [2.02, 5.21, 21.22], [-0.0, 1.18, 19.88], [-0.0, 3.79, 19.95], [2.02, 5.0, 18.63], [2.02, 2.32, 18.62]], "largest_force_eV_per_A": 0.034}, "run_times": ["structure search with the learned potential PET-MAD and D3 (32 atoms): 125 s on 16 vCPUs (AMD EPYC).", "r²SCAN+rVV10 relaxation of a slab in our DFT code, 7 runs (14 to 32 atoms): 23 to 600 s each on 16 vCPUs (AMD EPYC, Intel Xeon).", "r²SCAN+rVV10 single point of a slab in our DFT code, 7 runs (14 to 32 atoms): 10 to 152 s each on 16 vCPUs (AMD EPYC, Intel Xeon)."]}